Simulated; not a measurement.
{"formula": "Hf2AlSn3", "space_group": "Amm2", "property": "electric field gradients and quadrupole couplings", "method": {"name": "r²SCAN", "program": "dft", "known_error": "In our tests on 74 crystals, 83 quadrupole couplings of various elements lay typically 10% from the measured ones, and within 25% four times in five, though small ones can be far off."}, "notes": ["The gradients are for atoms at rest. Vzz is the tensor's principal value of largest size. A coupling is the size of eQVzz/h, for the isotope's tabulated quadrupole moment Q (Stone, IAEA, INDC(NDS)-0833, 2021). A site's number counts its element's sites in the structure's order.", "Spin–orbit coupling is left out, which can move the gradients at and beside Hf and Sn. In our tests it moved some heavy elements' by next to nothing, and Bi's in Bi₂Se₃ by over half."], "caution": "Some of these results are doubtful; see the notes after them.", "structure": {"cell": {"a": 4.109, "b": 4.034, "c": 15.442}, "sites": [["Hf", "2a", 0, 0, 0], ["Hf", "2b", 0.5, 0, 0.2046], ["Al", "2a", 0, 0, 0.3504], ["Sn", "2a", 0, 0, 0.6722], ["Sn", "2b", 0.5, 0, 0.5323], ["Sn", "2b", 0.5, 0, 0.8537]], "relaxed_in": "r²SCAN", "starting_structure": "a guess, made by putting other elements into a structure that a learned potential had relaxed, and scaling its cell"}, "values": {"sites": {"Hf1": {"Vzz_1e21_V_per_m2": 3.26, "asymmetry": 0.86, "isotope": "177Hf", "quadrupole_coupling_size_MHz": 266, "highest_NQR_line_MHz": 52.5}, "Hf2": {"Vzz_1e21_V_per_m2": -2.27, "asymmetry": 0.41, "isotope": "177Hf", "quadrupole_coupling_size_MHz": 185, "highest_NQR_line_MHz": 39.0}, "Al": {"Vzz_1e21_V_per_m2": -1.6, "asymmetry": 0.09, "Vzz_axis": "along c", "isotope": "27Al", "quadrupole_coupling_size_MHz": 5.67, "highest_NQR_line_MHz": 1.7}, "Sn1": {"Vzz_1e21_V_per_m2": 24.3, "asymmetry": 0.18}, "Sn2": {"Vzz_1e21_V_per_m2": 25.9, "asymmetry": 0.2}, "Sn3": {"Vzz_1e21_V_per_m2": -4.19, "asymmetry": 0.02}}}, "ground_state": {"method": "r²SCAN", "program": "dft", "energy_above_hull_meV_per_atom": 45, "magnetic_order": "none"}, "notes_on_the_results": {"notes": ["By Löwdin's projections, Al's p orbital along the axis of Vzz holds 0.83 electrons, and the two across it 0.66 each on average. These counts move charge from anions to cations, so they compare only between sites with like neighbours, and to about 0.03 electron. In our tests an imbalance of under 0.2 electron followed the gradient poorly.", "At Hf1, Hf2, Sn1, Sn2 and Sn3, a coarser mesh of k-points may change the gradient by up to a quarter, or by 0.04 × 10²¹ V/m² where it is small.", "Where the asymmetry is near 1, Vzz's sign and axis say little."]}, "run_times": {"this_property": ["r²SCAN single point with electric field gradients, 2 runs (6 atoms): 20 s (1,728 k-points) and 25 s (2,940 k-points) on 16 vCPUs (AMD EPYC).", "r²SCAN single point (6 atoms, 672 k-points): 42 s on 4 vCPUs (AMD EPYC).", "Together these used 15 vCPU-minutes."]}}